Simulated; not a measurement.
{"formula": "Pu2O2Cl5", "space_group": "Cmmm", "property": "Bader charges", "method": {"name": "r²SCAN+U (U = 1 eV on Pu), with Bader's analysis of the density", "program": "our DFT code", "known_error": "In our tests on over 100 crystals, our DFT code's and VASP's mean charges of an element differed by 0.01 e in the median, and by about 0.3 e at most, in perchlorates, where our DFT code's match a calculation with all the electrons."}, "notes": ["A Bader charge is not an oxidation state: in a salt it's usually smaller, and in an alloy it also counts how the atoms share the space.", "Our own script averages the atoms' charges, and gives any maximum of the density on a bond between two like atoms of a non-metal or metalloid to those atoms.", "Electrons between the atoms, as in an electride, count as an atom's unless the density has a maximum there.", "The values leave out spin–orbit coupling.", "The remaining notes are on the crystal's structure and ground state.", "r²SCAN+U can choose the wrong magnetic order, or give one to a crystal that really has none."], "caution": "The crystal's structure or ground state is in some doubt; see the notes after the results.", "values": {"mean_charges_e": {"Pu": 2.47, "O": -0.98, "Cl": -0.6}, "mean_basin_volumes_Å3": {"Pu": 16.6, "O": 16.6, "Cl": 30.6}}, "structure": {"cell": {"a": 8.363, "b": 14.096, "c": 4.092}, "sites": [["Pu", "4i", 0, 0.1937, 0], ["O", "4j", 0, 0.1937, 0.5], ["Cl", "2a", 0, 0, 0], ["Cl", "8p", 0.1866, 0.3555, 0]], "relaxed_in": "r²SCAN+U (U = 1 eV on Pu)", "starting_structure": "a calculated one, made by putting other elements into a structure from the Materials Project or the Crystallography Open Database and relaxing it with the learned potential PET-OMat"}, "ground_state": {"method": "r²SCAN+U", "program": "our DFT code", "energy_above_hull_meV_per_atom": 71, "magnetic_order": "ferromagnetic", "kind_of_order_is_decided_in_this_method": false}, "notes_on_the_results": {"notes": ["The basins leave out 9% of the cell, where the density is under 0.001 electrons per bohr³.", "The remaining notes are on the crystal's structure and ground state.", "The ground state's moments on plutonium are the spins alone, without the orbital moments that spin–orbit coupling brings. The real moments on plutonium, and their order, may be quite different, or they may vanish.", "The magnetic order is undecided, since the lowest states are too close to rank with confidence.", "An order of the f orbitals shifts atoms by up to 0.03 Å, which is averaged out in the structure that is given.", "The crystal comes out as a metal with its U, which suits insulators: a U favours moments, and an order of charges or orbitals that would open a gap can be missed."]}, "run_times": {"this_property": ["Our DFT code, r²SCAN+U single point with Bader charges (9 atoms, 360 k-points, spin-polarised): 48 s on 16 vCPUs (AMD EPYC)."]}}